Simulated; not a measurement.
{"formula": "RbAuSe", "space_group": "Cmcm", "property": "surface energy and band edges", "of": {"face": "(1 0 0)", "termination": "RbAuSe, with RbAuSe at 3.36 Å beneath it as cut"}, "method": {"name": "r²SCAN+rVV10 on a slab, with HSE06 for the band edges that are marked so", "program": "dft", "known_error": "In our tests on ten faces, ionisation energies were on average 0.4 eV off in HSE06 and 0.8 in r²SCAN, and up to 1.1 and 1.7 too low (MgO), and seven faces' affinities 0.3 and 0.4 eV off on average, and up to 0.9 and 1.2; the surface energy is untested."}, "notes": ["The cut breaks 7.2 Rb–Se (3.43 Å) bonds per nm², for the two new faces together.", "The slab is bare and stoichiometric. A learned potential (PET-OMat) chose its cut and starting positions, from which r²SCAN+rVV10 relaxed it, with its middle held. A reconstruction may have been missed.", "The remaining notes are on the crystal's structure and ground state.", "The gap in r²SCAN+rVV10 is typically 20 to 30% too narrow, by our tests.", "With spin–orbit coupling a gap in r²SCAN+rVV10 is usually too narrow, so it needn't be nearer the real one than the gap without."], "structure": {"cell": {"a": 6.719, "b": 8.348, "c": 6.688}, "sites": [["Rb", "4c", 0, 0.3686, 0.25], ["Au", "4a", 0, 0, 0], ["Se", "4c", 0, 0.788, 0.25]], "relaxed_in": "r²SCAN+rVV10", "starting_structure": "a measured one from the Crystallography Open Database", "slab": {"atoms": 42, "thickness_A": 23.5, "surface_cell": {"a": 6.69, "b": 8.35, "gamma": 90.0}}}, "values": {"surface_energy_J_per_m2": 0.29, "ionisation_energy_eV": 4.47, "electron_affinity_eV": 2.37, "ionisation_energy_hse06_eV": 4.83, "electron_affinity_hse06_eV": 2.18, "gap_at_face_eV": 2.1, "tensile_surface_stress_averaged_over_directions_N_per_m": 0.2, "outer_atoms_move_out_from_slab_middle_A": {"Rb": -0.06, "Au": 0.0, "Se": 0.04}}, "ground_state": {"method": "r²SCAN+rVV10", "program": "dft", "energy_above_hull_meV_per_atom": 0, "magnetic_order": "none"}, "notes_on_the_results": {"notes": ["The values leave out spin–orbit coupling, which takes the crystal's gap from 2.10 to 2.00 eV, and can move both band edges."]}, "run_times": {"this_property": ["The learned potential PET-OMat, first guess at the structure, which DFT may not use (6 atoms): 10 s on 4 vCPUs (AMD EPYC).", "The learned potential PET-OMat, screening and relaxations of candidate slabs, 3 runs (at most 128 atoms): from 58 s (1 face) to 4.8 min (13 faces) on 16 vCPUs (AMD EPYC), summing to 6.8 min.", "r²SCAN+rVV10 relaxation in a fixed cell, 5 runs (cell with vacuum): from 13 s (18 atoms, 9 k-points, 4 steps) to 22 s (36 atoms, 9 k-points, 4 steps) on 16 vCPUs (AMD EPYC), summing to 96 s.", "r²SCAN+rVV10 single point, 7 runs: from 6 s (6 atoms, 54 k-points) to 30 s (18 atoms, 12 k-points, cell with vacuum) on 4 vCPUs (Intel Xeon), summing to 2.1 min.", "r²SCAN+rVV10 single point, 3 runs (9 k-points, cell with vacuum): from 14 s (30 atoms) to 16 s (42 atoms) on 16 vCPUs (AMD EPYC), summing to 45 s.", "r²SCAN+rVV10 single point with band energies, 2 runs (9 k-points, bands at 16 k-points, cell with vacuum): 33 s (36 atoms) and 35 s (42 atoms) on 16 vCPUs (AMD EPYC).", "r²SCAN+rVV10 single point with band energies, 2 runs (6 atoms, bands at 1 k-point): 5 s (45 k-points) and 8 s (64 k-points) on 4 vCPUs (Intel Xeon).", "HSE06 single point with band energies (6 atoms, 64 k-points, bands at 3 k-points): 19 s on 16 vCPUs (AMD EPYC).", "HSE06 single point, 2 runs (4 k-points, cell with vacuum): 32 s (24 atoms) and 44 s (30 atoms) on 16 vCPUs (AMD EPYC).", "Together these used 3.3 vCPU-hours.", "These runs were for 3 cuts of its faces together."]}}